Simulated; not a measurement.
{"formula": "AgGaS2", "space_group": "I-42d", "property": "band gap", "method": {"name": "HSE06, without phonons or spin–orbit coupling, but for the values that name the coupling", "program": "dft", "known_error": "In our tests on 80 compounds of Cu or Ag, HSE06 missed the measured gap by 0.35 eV on average, and was usually too narrow."}, "values": {"band_gap_eV": 2.25, "gap_type": "direct", "valence_top_at": "Γ", "conduction_bottom_at": "Γ", "least_direct_gap_eV": 2.25, "band_gap_with_spin_orbit_eV": 2.24}, "measured": ["The measured band gap is 2.7 eV, at 77 K, by photoluminescence excitation, on a crystal, taken here to be of the form with space group I-42d (Tsuboi et al., Japanese Journal of Applied Physics, 1999).", "A measured gap includes the effects of vibrations and of spin–orbit coupling, which usually narrow it, and an optical one is lower again by the exciton's binding. Where the gap is indirect, a value that isn't said to be direct or indirect may be the lowest direct gap.", "Measured: band gap 2.55 eV (chalcopyrite).", "Measured: band gap 2.63 eV (chalcopyrite, direct).", "Measured: band gap 2.69 eV (chalcopyrite, 300 K, direct).", "Measured: band gap 2.56 eV.", "Measured: band gap 2.7 eV (300 K, thermal gap).", "Measured: band gap 2.75 eV (298 K)."], "structure": {"cell": {"a": 5.756, "c": 10.392}, "sites": [["Ag", "4a", 0, 0, 0], ["Ga", "4b", 0, 0, 0.5], ["S", "8d", 0.2893, 0.25, 0.125]], "relaxed_in": "r²SCAN", "starting_structure": "a calculated one from the Materials Project"}, "ground_state": {"method": "r²SCAN", "program": "dft", "energy_above_hull_meV_per_atom": 0, "band_gap_eV": 1.57, "magnetic_order": "none"}, "notes_on_the_results": {"notes": ["The gap with spin–orbit coupling is HSE06's, less the 0.01 eV that the coupling takes from the gap in r²SCAN on this structure.", "The remaining notes are on the crystal's structure and ground state.", "The crystal's relaxation began in space group Cc with 8 atoms in the primitive cell, and ended within 0.03 Å of the higher symmetry of space group I-42d."]}, "run_times": {"this_property": ["HSE06 single point with band energies (8 atoms, 60 k-points, bands at 1 k-point): 43 s on 16 vCPUs (Intel Xeon).", "r²SCAN+SOC single point with band energies (8 atoms, 60 k-points, with a search for the band edges): 2.9 min on 16 vCPUs (Intel Xeon).", "Together these used 57 vCPU-minutes.", "Of these, the runs added for a study of the band edges with spin–orbit coupling used 46 vCPU-minutes."]}}